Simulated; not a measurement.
{"series": "X–H + H′₂ → X–H′ + HH′ (X is the site's own atom), at the dangling bond that H110 leaves in a stack of SiO₂ on Si(001) (model 3), and in stacks of the same bonding, by the channel's share of Ge", "what_changes": "the channel's share of Ge", "about": "These values are gathered from the members' own records, and the series may have further members that aren't given here. A pair of members is compared in the methods that have both. The methods disagree on it if two put it in opposite orders, each by more than any stated margin, and it's otherwise too close to tell if one is within that margin. Signs are counted likewise. A percentage is null where the mean size is within the margin. Agreement between methods doesn't show that they're right.", "quantities": [{"quantity": "the barrier from the start, in eV", "methods_and_checks": [{"for": ["25%: a dangling bond on Si, backed by three Si, with Si₀.₇₅Ge₀.₂₅"], "about": "Plane-wave PAW DFT, with waves that fade out about a cutoff of 510 eV and end at 561, the one k-point (¼, ¼, ¼) and 0.01 eV of Gaussian smearing. A learned potential proposed each route, and r²SCAN and HSE06 each relaxed its ends and its elastic band, unless a member's note says otherwise. The other hybrids are single points on HSE06's path, and the other functionals on r²SCAN's. Each member has its own lowest route, so the partner atoms can differ, as well as what the series changes. A route has a start and an end. Each is this route's own local minimum, with the reactants or the products side by side, and their lowest form can lie well under it. Against 10 measured activation energies of H₂'s reaction with dangling bonds and of the H's loss, with zero-point terms, HSE06 was 0.35 eV off on average (16% of their size). That missed our marks, but beat predicting no change between like cases. The others' mean misses were: HISS 0.36 eV (17%), r²SCAN 0.39 eV (18%). At the Si and Ge of a channel, its barriers counted from H₂ in the gas were on average 0.33 eV too low (21%), and its energies to free an H atom 0.48 eV too high (18%). Some of the measured barriers count from H₂ dissolved in the oxide, which could move that first error by 0.1 eV (6%) either way. Those are all in Si, SiGe, SiC or SiO₂, and no other material's, passivant's or step's energy was checked. On SiO₂ on strained Si₀.₇₅Ge₀.₂₅(001): The disorder of so small a cell leaves a built-in field of about 0.5 V/nm in the film, in HSE06, which shifts its levels with depth. The alloy's order has two planes of pure Si and two of half Ge in turn, which a trend with depth will follow. The three planes beside interface 2 have no Ge."}, {"for": ["50%: a dangling bond on Si, backed by two Si and one Ge, with Si₀.₅Ge₀.₅"], "about": "Plane-wave PAW DFT, with waves that fade out about a cutoff of 510 eV and end at 561, the one k-point (¼, ¼, ¼) and 0.01 eV of Gaussian smearing. A learned potential proposed each route, and r²SCAN and HSE06 each relaxed its ends and its elastic band, unless a member's note says otherwise. The other hybrids are single points on HSE06's path, and the other functionals on r²SCAN's. Each member has its own lowest route, so the partner atoms can differ, as well as what the series changes. A route has a start and an end. Each is this route's own local minimum, with the reactants or the products side by side, and their lowest form can lie well under it. Against 10 measured activation energies of H₂'s reaction with dangling bonds and of the H's loss, with zero-point terms, HSE06 was 0.35 eV off on average (16% of their size). That missed our marks, but beat predicting no change between like cases. The others' mean misses were: HISS 0.36 eV (17%), r²SCAN 0.39 eV (18%). At the Si and Ge of a channel, its barriers counted from H₂ in the gas were on average 0.33 eV too low (21%), and its energies to free an H atom 0.48 eV too high (18%). Some of the measured barriers count from H₂ dissolved in the oxide, which could move that first error by 0.1 eV (6%) either way. Those are all in Si, SiGe, SiC or SiO₂, and no other material's, passivant's or step's energy was checked. On SiO₂ on strained Si₀.₅Ge₀.₅(001): The disorder of so small a cell leaves a built-in field of about 0.5 V/nm in the film, in HSE06, which shifts its levels with depth."}], "members": [{"member": "25%: a dangling bond on Si, backed by three Si, with Si₀.₇₅Ge₀.₂₅", "HSE06": 2.46, "HISS": 2.65, "r²SCAN": 2.45, "r²SCAN+rVV10": 2.45, "RPBE": 2.36}, {"member": "50%: a dangling bond on Si, backed by two Si and one Ge, with Si₀.₅Ge₀.₅", "HSE06": 2.37, "HISS": 2.55, "r²SCAN": 2.34, "r²SCAN+rVV10": 2.33, "RPBE": 2.25}], "agreement": {"margin": 0.05, "all methods": {"on_each_member's_sign": {"agree": 2, "disagree": 0}, "on_each_pair's_order": {"agree": 1, "disagree": 0}}, "HISS against HSE06": {"on_each_member's_sign": {"agree": 2, "disagree": 0}, "on_each_pair's_order": {"agree": 1, "disagree": 0}, "mean_difference": 0.185, "mean_absolute_difference_as_percent_of_the_mean_size": 7.7, "mean_absolute_difference_in_changes_between_members_as_percent_of_their_mean_size": 11.1}, "r²SCAN against HSE06": {"on_each_member's_sign": {"agree": 2, "disagree": 0}, "on_each_pair's_order": {"agree": 1, "disagree": 0}, "mean_difference": -0.02, "mean_absolute_difference_as_percent_of_the_mean_size": 0.8, "mean_absolute_difference_in_changes_between_members_as_percent_of_their_mean_size": 22.2}, "r²SCAN+rVV10 against HSE06": {"on_each_member's_sign": {"agree": 2, "disagree": 0}, "on_each_pair's_order": {"agree": 1, "disagree": 0}, "mean_difference": -0.025, "mean_absolute_difference_as_percent_of_the_mean_size": 1.0, "mean_absolute_difference_in_changes_between_members_as_percent_of_their_mean_size": 33.3}, "RPBE against HSE06": {"on_each_member's_sign": {"agree": 2, "disagree": 0}, "on_each_pair's_order": {"agree": 1, "disagree": 0}, "mean_difference": -0.11, "mean_absolute_difference_as_percent_of_the_mean_size": 4.6, "mean_absolute_difference_in_changes_between_members_as_percent_of_their_mean_size": 22.2}}}, {"quantity": "the reverse barrier, in eV", "methods_and_checks": [{"for": ["25%: a dangling bond on Si, backed by three Si, with Si₀.₇₅Ge₀.₂₅"], "about": "Plane-wave PAW DFT, with waves that fade out about a cutoff of 510 eV and end at 561, the one k-point (¼, ¼, ¼) and 0.01 eV of Gaussian smearing. A learned potential proposed each route, and r²SCAN and HSE06 each relaxed its ends and its elastic band, unless a member's note says otherwise. The other hybrids are single points on HSE06's path, and the other functionals on r²SCAN's. Each member has its own lowest route, so the partner atoms can differ, as well as what the series changes. A route has a start and an end. Each is this route's own local minimum, with the reactants or the products side by side, and their lowest form can lie well under it. Against 10 measured activation energies of H₂'s reaction with dangling bonds and of the H's loss, with zero-point terms, HSE06 was 0.35 eV off on average (16% of their size). That missed our marks, but beat predicting no change between like cases. The others' mean misses were: HISS 0.36 eV (17%), r²SCAN 0.39 eV (18%). At the Si and Ge of a channel, its barriers counted from H₂ in the gas were on average 0.33 eV too low (21%), and its energies to free an H atom 0.48 eV too high (18%). Some of the measured barriers count from H₂ dissolved in the oxide, which could move that first error by 0.1 eV (6%) either way. Those are all in Si, SiGe, SiC or SiO₂, and no other material's, passivant's or step's energy was checked. On SiO₂ on strained Si₀.₇₅Ge₀.₂₅(001): The disorder of so small a cell leaves a built-in field of about 0.5 V/nm in the film, in HSE06, which shifts its levels with depth. The alloy's order has two planes of pure Si and two of half Ge in turn, which a trend with depth will follow. The three planes beside interface 2 have no Ge."}, {"for": ["50%: a dangling bond on Si, backed by two Si and one Ge, with Si₀.₅Ge₀.₅"], "about": "Plane-wave PAW DFT, with waves that fade out about a cutoff of 510 eV and end at 561, the one k-point (¼, ¼, ¼) and 0.01 eV of Gaussian smearing. A learned potential proposed each route, and r²SCAN and HSE06 each relaxed its ends and its elastic band, unless a member's note says otherwise. The other hybrids are single points on HSE06's path, and the other functionals on r²SCAN's. Each member has its own lowest route, so the partner atoms can differ, as well as what the series changes. A route has a start and an end. Each is this route's own local minimum, with the reactants or the products side by side, and their lowest form can lie well under it. Against 10 measured activation energies of H₂'s reaction with dangling bonds and of the H's loss, with zero-point terms, HSE06 was 0.35 eV off on average (16% of their size). That missed our marks, but beat predicting no change between like cases. The others' mean misses were: HISS 0.36 eV (17%), r²SCAN 0.39 eV (18%). At the Si and Ge of a channel, its barriers counted from H₂ in the gas were on average 0.33 eV too low (21%), and its energies to free an H atom 0.48 eV too high (18%). Some of the measured barriers count from H₂ dissolved in the oxide, which could move that first error by 0.1 eV (6%) either way. Those are all in Si, SiGe, SiC or SiO₂, and no other material's, passivant's or step's energy was checked. On SiO₂ on strained Si₀.₅Ge₀.₅(001): The disorder of so small a cell leaves a built-in field of about 0.5 V/nm in the film, in HSE06, which shifts its levels with depth."}], "members": [{"member": "25%: a dangling bond on Si, backed by three Si, with Si₀.₇₅Ge₀.₂₅", "HSE06": 2.46, "HISS": 2.66, "r²SCAN": 2.45, "r²SCAN+rVV10": 2.45, "RPBE": 2.36}, {"member": "50%: a dangling bond on Si, backed by two Si and one Ge, with Si₀.₅Ge₀.₅", "HSE06": 2.01, "HISS": 2.18, "r²SCAN": 1.96, "r²SCAN+rVV10": 1.96, "RPBE": 1.87}], "agreement": {"margin": 0.05, "all methods": {"on_each_member's_sign": {"agree": 2, "disagree": 0}, "on_each_pair's_order": {"agree": 1, "disagree": 0}}, "HISS against HSE06": {"on_each_member's_sign": {"agree": 2, "disagree": 0}, "on_each_pair's_order": {"agree": 1, "disagree": 0}, "mean_difference": 0.185, "mean_absolute_difference_as_percent_of_the_mean_size": 8.3, "mean_absolute_difference_in_changes_between_members_as_percent_of_their_mean_size": 6.7}, "r²SCAN against HSE06": {"on_each_member's_sign": {"agree": 2, "disagree": 0}, "on_each_pair's_order": {"agree": 1, "disagree": 0}, "mean_difference": -0.03, "mean_absolute_difference_as_percent_of_the_mean_size": 1.3, "mean_absolute_difference_in_changes_between_members_as_percent_of_their_mean_size": 8.9}, "r²SCAN+rVV10 against HSE06": {"on_each_member's_sign": {"agree": 2, "disagree": 0}, "on_each_pair's_order": {"agree": 1, "disagree": 0}, "mean_difference": -0.03, "mean_absolute_difference_as_percent_of_the_mean_size": 1.3, "mean_absolute_difference_in_changes_between_members_as_percent_of_their_mean_size": 8.9}, "RPBE against HSE06": {"on_each_member's_sign": {"agree": 2, "disagree": 0}, "on_each_pair's_order": {"agree": 1, "disagree": 0}, "mean_difference": -0.12, "mean_absolute_difference_as_percent_of_the_mean_size": 5.4, "mean_absolute_difference_in_changes_between_members_as_percent_of_their_mean_size": 8.9}}}, {"quantity": "the reaction energy, in eV", "methods_and_checks": [{"for": ["25%: a dangling bond on Si, backed by three Si, with Si₀.₇₅Ge₀.₂₅"], "about": "Plane-wave PAW DFT, with waves that fade out about a cutoff of 510 eV and end at 561, the one k-point (¼, ¼, ¼) and 0.01 eV of Gaussian smearing. A learned potential proposed each route, and r²SCAN and HSE06 each relaxed its ends and its elastic band, unless a member's note says otherwise. The other hybrids are single points on HSE06's path, and the other functionals on r²SCAN's. Each member has its own lowest route, so the partner atoms can differ, as well as what the series changes. A route has a start and an end. Each is this route's own local minimum, with the reactants or the products side by side, and their lowest form can lie well under it. Against 10 measured activation energies of H₂'s reaction with dangling bonds and of the H's loss, with zero-point terms, HSE06 was 0.35 eV off on average (16% of their size). That missed our marks, but beat predicting no change between like cases. The others' mean misses were: HISS 0.36 eV (17%), r²SCAN 0.39 eV (18%). At the Si and Ge of a channel, its barriers counted from H₂ in the gas were on average 0.33 eV too low (21%), and its energies to free an H atom 0.48 eV too high (18%). Some of the measured barriers count from H₂ dissolved in the oxide, which could move that first error by 0.1 eV (6%) either way. Those are all in Si, SiGe, SiC or SiO₂, and no other material's, passivant's or step's energy was checked. On SiO₂ on strained Si₀.₇₅Ge₀.₂₅(001): The disorder of so small a cell leaves a built-in field of about 0.5 V/nm in the film, in HSE06, which shifts its levels with depth. The alloy's order has two planes of pure Si and two of half Ge in turn, which a trend with depth will follow. The three planes beside interface 2 have no Ge."}, {"for": ["50%: a dangling bond on Si, backed by two Si and one Ge, with Si₀.₅Ge₀.₅"], "about": "Plane-wave PAW DFT, with waves that fade out about a cutoff of 510 eV and end at 561, the one k-point (¼, ¼, ¼) and 0.01 eV of Gaussian smearing. A learned potential proposed each route, and r²SCAN and HSE06 each relaxed its ends and its elastic band, unless a member's note says otherwise. The other hybrids are single points on HSE06's path, and the other functionals on r²SCAN's. Each member has its own lowest route, so the partner atoms can differ, as well as what the series changes. A route has a start and an end. Each is this route's own local minimum, with the reactants or the products side by side, and their lowest form can lie well under it. Against 10 measured activation energies of H₂'s reaction with dangling bonds and of the H's loss, with zero-point terms, HSE06 was 0.35 eV off on average (16% of their size). That missed our marks, but beat predicting no change between like cases. The others' mean misses were: HISS 0.36 eV (17%), r²SCAN 0.39 eV (18%). At the Si and Ge of a channel, its barriers counted from H₂ in the gas were on average 0.33 eV too low (21%), and its energies to free an H atom 0.48 eV too high (18%). Some of the measured barriers count from H₂ dissolved in the oxide, which could move that first error by 0.1 eV (6%) either way. Those are all in Si, SiGe, SiC or SiO₂, and no other material's, passivant's or step's energy was checked. On SiO₂ on strained Si₀.₅Ge₀.₅(001): The disorder of so small a cell leaves a built-in field of about 0.5 V/nm in the film, in HSE06, which shifts its levels with depth."}], "members": [{"member": "25%: a dangling bond on Si, backed by three Si, with Si₀.₇₅Ge₀.₂₅", "HSE06": 0.0, "HISS": 0.0, "r²SCAN": 0.0, "r²SCAN+rVV10": 0.0, "RPBE": 0.0}, {"member": "50%: a dangling bond on Si, backed by two Si and one Ge, with Si₀.₅Ge₀.₅", "HSE06": 0.36, "HISS": 0.38, "r²SCAN": 0.38, "r²SCAN+rVV10": 0.38, "RPBE": 0.38}], "agreement": {"margin": 0.05, "all methods": {"on_each_member's_sign": {"agree": 1, "disagree": 0, "too_close_to_tell": 1}, "on_each_pair's_order": {"agree": 1, "disagree": 0}}, "HISS against HSE06": {"on_each_member's_sign": {"agree": 1, "disagree": 0, "too_close_to_tell": 1}, "on_each_pair's_order": {"agree": 1, "disagree": 0}, "mean_difference": 0.01, "mean_absolute_difference_as_percent_of_the_mean_size": 5.6, "mean_absolute_difference_in_changes_between_members_as_percent_of_their_mean_size": 5.6}, "r²SCAN against HSE06": {"on_each_member's_sign": {"agree": 1, "disagree": 0, "too_close_to_tell": 1}, "on_each_pair's_order": {"agree": 1, "disagree": 0}, "mean_difference": 0.01, "mean_absolute_difference_as_percent_of_the_mean_size": 5.6, "mean_absolute_difference_in_changes_between_members_as_percent_of_their_mean_size": 5.6}, "r²SCAN+rVV10 against HSE06": {"on_each_member's_sign": {"agree": 1, "disagree": 0, "too_close_to_tell": 1}, "on_each_pair's_order": {"agree": 1, "disagree": 0}, "mean_difference": 0.01, "mean_absolute_difference_as_percent_of_the_mean_size": 5.6, "mean_absolute_difference_in_changes_between_members_as_percent_of_their_mean_size": 5.6}, "RPBE against HSE06": {"on_each_member's_sign": {"agree": 1, "disagree": 0, "too_close_to_tell": 1}, "on_each_pair's_order": {"agree": 1, "disagree": 0}, "mean_difference": 0.01, "mean_absolute_difference_as_percent_of_the_mean_size": 5.6, "mean_absolute_difference_in_changes_between_members_as_percent_of_their_mean_size": 5.6}}}, {"quantity": "the top's height over the separated reactants, with the site neutral, any molecule in the gas and any carrier at the band edge of the material that each member names, in eV", "methods_and_checks": [{"for": ["25%: a dangling bond on Si, backed by three Si, with Si₀.₇₅Ge₀.₂₅"], "about": "Plane-wave PAW DFT, with waves that fade out about a cutoff of 510 eV and end at 561, the one k-point (¼, ¼, ¼) and 0.01 eV of Gaussian smearing. A learned potential proposed each route, and r²SCAN and HSE06 each relaxed its ends and its elastic band, unless a member's note says otherwise. The other hybrids are single points on HSE06's path, and the other functionals on r²SCAN's. Each member has its own lowest route, so the partner atoms can differ, as well as what the series changes. A route has a start and an end. Each is this route's own local minimum, with the reactants or the products side by side, and their lowest form can lie well under it. Against 10 measured activation energies of H₂'s reaction with dangling bonds and of the H's loss, with zero-point terms, HSE06 was 0.35 eV off on average (16% of their size). That missed our marks, but beat predicting no change between like cases. The others' mean misses were: HISS 0.36 eV (17%), r²SCAN 0.39 eV (18%). At the Si and Ge of a channel, its barriers counted from H₂ in the gas were on average 0.33 eV too low (21%), and its energies to free an H atom 0.48 eV too high (18%). Some of the measured barriers count from H₂ dissolved in the oxide, which could move that first error by 0.1 eV (6%) either way. Those are all in Si, SiGe, SiC or SiO₂, and no other material's, passivant's or step's energy was checked. On SiO₂ on strained Si₀.₇₅Ge₀.₂₅(001): The disorder of so small a cell leaves a built-in field of about 0.5 V/nm in the film, in HSE06, which shifts its levels with depth. The alloy's order has two planes of pure Si and two of half Ge in turn, which a trend with depth will follow. The three planes beside interface 2 have no Ge."}, {"for": ["50%: a dangling bond on Si, backed by two Si and one Ge, with Si₀.₅Ge₀.₅"], "about": "Plane-wave PAW DFT, with waves that fade out about a cutoff of 510 eV and end at 561, the one k-point (¼, ¼, ¼) and 0.01 eV of Gaussian smearing. A learned potential proposed each route, and r²SCAN and HSE06 each relaxed its ends and its elastic band, unless a member's note says otherwise. The other hybrids are single points on HSE06's path, and the other functionals on r²SCAN's. Each member has its own lowest route, so the partner atoms can differ, as well as what the series changes. A route has a start and an end. Each is this route's own local minimum, with the reactants or the products side by side, and their lowest form can lie well under it. Against 10 measured activation energies of H₂'s reaction with dangling bonds and of the H's loss, with zero-point terms, HSE06 was 0.35 eV off on average (16% of their size). That missed our marks, but beat predicting no change between like cases. The others' mean misses were: HISS 0.36 eV (17%), r²SCAN 0.39 eV (18%). At the Si and Ge of a channel, its barriers counted from H₂ in the gas were on average 0.33 eV too low (21%), and its energies to free an H atom 0.48 eV too high (18%). Some of the measured barriers count from H₂ dissolved in the oxide, which could move that first error by 0.1 eV (6%) either way. Those are all in Si, SiGe, SiC or SiO₂, and no other material's, passivant's or step's energy was checked. On SiO₂ on strained Si₀.₅Ge₀.₅(001): The disorder of so small a cell leaves a built-in field of about 0.5 V/nm in the film, in HSE06, which shifts its levels with depth."}], "members": [{"member": "25%: a dangling bond on Si, backed by three Si, with Si₀.₇₅Ge₀.₂₅", "HSE06": 2.78, "HISS": 2.93, "r²SCAN": 2.71, "r²SCAN+rVV10": 2.61, "RPBE": 2.92}, {"member": "50%: a dangling bond on Si, backed by two Si and one Ge, with Si₀.₅Ge₀.₅", "HSE06": 2.7, "HISS": 2.83, "r²SCAN": 2.6, "r²SCAN+rVV10": 2.5, "RPBE": 2.82}], "agreement": {"margin": 0.05, "all methods": {"on_each_member's_sign": {"agree": 2, "disagree": 0}, "on_each_pair's_order": {"agree": 1, "disagree": 0}}, "HISS against HSE06": {"on_each_member's_sign": {"agree": 2, "disagree": 0}, "on_each_pair's_order": {"agree": 1, "disagree": 0}, "mean_difference": 0.14, "mean_absolute_difference_as_percent_of_the_mean_size": 5.1, "mean_absolute_difference_in_changes_between_members_as_percent_of_their_mean_size": 25.0}, "r²SCAN against HSE06": {"on_each_member's_sign": {"agree": 2, "disagree": 0}, "on_each_pair's_order": {"agree": 1, "disagree": 0}, "mean_difference": -0.085, "mean_absolute_difference_as_percent_of_the_mean_size": 3.1, "mean_absolute_difference_in_changes_between_members_as_percent_of_their_mean_size": 37.5}, "r²SCAN+rVV10 against HSE06": {"on_each_member's_sign": {"agree": 2, "disagree": 0}, "on_each_pair's_order": {"agree": 1, "disagree": 0}, "mean_difference": -0.185, "mean_absolute_difference_as_percent_of_the_mean_size": 6.8, "mean_absolute_difference_in_changes_between_members_as_percent_of_their_mean_size": 37.5}, "RPBE against HSE06": {"on_each_member's_sign": {"agree": 2, "disagree": 0}, "on_each_pair's_order": {"agree": 1, "disagree": 0}, "mean_difference": 0.13, "mean_absolute_difference_as_percent_of_the_mean_size": 4.7, "mean_absolute_difference_in_changes_between_members_as_percent_of_their_mean_size": 25.0}}}]}